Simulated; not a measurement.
{"formula": "Nb12AuAl3", "space_group": "Pmmm", "property": "optical response and colour of a metal", "method": {"name": "r²SCAN", "program": "dft", "known_error": "In our tests on 21 metals, its reflectance near 633 nm missed the measured one by 4 percentage points in the median, but by 19 to 28 in copper, TiN and AuAl₂, and in an earlier test by 38 in VN."}, "notes": ["The spectrum is that of independent particles, without local fields or spin–orbit coupling. The free electrons' damping isn't calculated, but taken as 0.1 eV. The transitions between bands are smeared by 0.1 eV, and their lifetimes, which would smooth peaks and dips, are left out.", "A reflectance is a flat surface's at normal incidence, and the colour is that of its mirror reflection in daylight. They and ε are means over polarisations. The film is free-standing and has that mean ε, and the sunlight is AM1.5G. The sphere is far smaller than the wavelength, and a value for a range is a mean over photon energy.", "The lowest plasmon is taken as the first energy at which ε₁ rises through zero with an ε₂ under 2, or under 5 if that zero is sharp. The strongest peak of energy loss can lie far higher. Over 8 eV ε₁ often grazes zero, so the plasmon can be many eV wide, and another zero could have counted. Its energy hasn't been tested against measurement."], "values": {"unscreened_plasma_energy_of_free_electrons_eV": 2.94, "least_unscreened_plasma_energy_over_polarisations_eV": 2.66, "polarisation_of_plasmon_and_onset": "along a", "lowest_plasmon_eV": 18.78, "interband_onset_eV": null, "reflectance_percent": {"450 nm": 57, "550 nm": 61, "633 nm": 65, "650 nm": 65}, "permittivity_at_633_nm": {"ε1": -7.7, "ε2": 30}, "interband_ε2": {"0.5 eV": 140, "0.75 eV": 68, "1 eV": 45, "1.25 eV": 36, "1.5 eV": 34, "2 eV": 28, "3 eV": 20, "5 eV": 11}, "plasmonic_quality_−ε1/ε2_at_633_nm": 0.26, "colour_CIELAB": {"L*": 82, "a*": 3, "b*": 4, "C*": 4}, "sunlight_absorbed_by_an_opaque_piece_percent": 35, "daylight_through_a_10_nm_film_percent": 18, "width_of_hyperbolic_range_eV": 0.0, "absorption_of_a_small_sphere_in_water_um2_per_um3": {"400 to 700 nm": 12, "700 to 1350 nm": 3.8}, "mean_interband_ε2_from_800_to_2500_nm": 57}, "structure": {"cell": {"a": 5.183, "b": 5.207, "c": 10.374}, "sites": [["Nb", "2m", 0, 0.251, 0], ["Nb", "2n", 0, 0.2455, 0.5], ["Nb", "2s", 0.5, 0, 0.1224], ["Nb", "2s", 0.5, 0, 0.3713], ["Nb", "4x", 0.2463, 0.5, 0.2514], ["Au", "1f", 0.5, 0.5, 0], ["Al", "1h", 0.5, 0.5, 0.5], ["Al", "2q", 0, 0, 0.2509]], "relaxed_in": "r²SCAN", "starting_structure": "a calculated one from the Alexandria database"}, "ground_state": {"method": "r²SCAN", "program": "dft", "energy_above_hull_meV_per_atom": 23, "magnetic_order": "none"}, "notes_on_the_results": {"notes": ["The free electrons' plasma energy is 2.94 eV (3.1 along a, 3.0 along b and 2.7 along c). The plasmon is given for light polarised along a, where the crystal conducts best. With the transitions between bands, the lowest plasmon lies at 18.78 eV, where that polarisation's ε₁ rises through zero and ε₂, with the free electrons' part, is 0.60.", "Up to 8 eV, the mean ε₂ of the transitions between bands has a local peak of 10 at 6.0 eV. For light polarised along a, the ε₂ of the transitions between bands is already over 1 at 0.3 eV, the lowest energy that is looked at, so no onset is given. A clear window, in which it stays under 1 just above the plasmon, is looked for only where the plasmon lies under 5 eV.", "At 633 nm, depending on the polarisation, it reflects 66% along a, 64% along b and 65% along c, a contrast of 2 points.", "The absorption of a small sphere of it in water has no strong, clear peak between 0.5 and 5 eV, but rises to 50 μm² per μm³ by 5 eV. The sphere's plasmon needs ε₁ near −3.5 and a small ε₂."]}, "run_times": {"this_property": ["r²SCAN single point with independent-particle optics (16 atoms, 216 k-points, 238 bands, k·p interpolation between the k-points): 4.2 min on 4 vCPUs (AMD EPYC)."]}}